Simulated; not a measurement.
{"formula": "Zr3Cu4Si4", "space_group": "Immm", "property": "electron–phonon coupling and superconductivity", "method": {"name": "Harmonic phonons and their coupling to the electrons by linear response in r²SCAN, without spin–orbit coupling, and then the isotropic Eliashberg equations, with an assumed μ* of 0.13, the conventional value (arXiv:cond-mat/9604124), which we take at the phonons' root mean square energy", "program": "dft", "known_error": "In our tests on 39 superconductors it gave 0.3 to 5.5 times the measured transition temperature, and typically 1.3 times, on 20 its λ was typically 1.5 times the value inferred from experiment, and a few metals that hardly superconduct, or don't, got transitions of up to 12 K."}, "notes": ["The mesh of phonons stands for a supercell 12 Å wide. The electrons' smearing of 0.4 eV, with which the phonons were calculated, can hide a weak charge-density wave.", "Our own script gets the gap at 0 K, which is Δ and not 2Δ, from the isotropic transition by Mitrović's fit, the coherence length from that gap, and the penetration depth from λ and the plasma energy, as means over directions for a crystal without defects."], "caution": "Some of these results are doubtful; see the notes after them.", "values": {"electron_phonon_coupling_lambda": 0.46, "lambda_by_the_element_that_moves": {"Zr": 0.16, "Cu": 0.2, "Si": 0.1}, "three_lowest_branches_share_of_lambda_percent": 35, "most_strongly_coupled_share_of_the_zone_that_gives_half_of_lambda_percent": 43, "superconducting_temperature_K": 0.7, "superconducting_temperature_at_other_mu_star_K": {"0.10": 1.3, "0.16": 0.32}, "superconducting_temperature_anisotropic_K": 0.77, "superconducting_temperature_by_mcmillans_formula_K": 0.86, "superconducting_temperature_by_allen_and_dynes_formula_K": 0.87, "superconducting_gap_meV": 0.11, "london_penetration_depth_nm": 69, "coherence_length_nm": 530, "sommerfeld_coefficient_with_phonon_enhancement_mJ_per_K2_per_mol_of_formula_units": 17, "states_of_both_spins_at_fermi_level_per_eV_per_atom": 0.44, "plasma_energy_eV": 3.5, "root_mean_square_fermi_speed_1e6_m_per_s": 0.4, "coupling_weighted_logarithmic_mean_phonon_energy_meV": 16, "coupling_weighted_root_mean_square_phonon_energy_meV": 22, "lambda_times_mean_square_phonon_energy_meV2": 230, "phonon_energy_below_which_half_of_lambda_lies_meV": 17, "highest_phonon_energy_meV": 50}, "structure": {"cell": {"a": 3.926, "b": 6.375, "c": 13.059}, "sites": [["Zr", "2a", 0, 0, 0], ["Zr", "4j", 0.5, 0, 0.3749], ["Cu", "8l", 0, 0.3083, 0.3304], ["Si", "4h", 0, 0.1906, 0.5], ["Si", "4i", 0, 0, 0.2156]], "relaxed_in": "r²SCAN", "starting_structure": "a calculated one from the Materials Project"}, "ground_state": {"method": "r²SCAN", "program": "dft", "energy_above_hull_meV_per_atom": 0, "magnetic_order": "none"}, "notes_on_the_results": {"notes": ["The anisotropic transition temperature is from equations that let the gap vary over the Fermi surface, and follow the density of states away from the Fermi level. At a quarter of that temperature, the middle 90% of the states at the Fermi level have gaps of 0.085 to 0.142 meV, a spread of 50% of their mean. With a transition under 1 K, that spread is unsure, and isn't among the values.", "With an eighth of the points on the mesh for the Fermi surface, λ comes out 3% higher, and the transition 0.1 K higher. The full mesh's density of states is within 3% of the converged one. The phonons' own mesh wasn't refined. The phonons were calculated directly at none of the wavevectors that would double the primitive cell, so an instability there could be missed."]}, "run_times": {"this_property": ["r²SCAN single point, 2 runs (11 atoms): 5 s (72 k-points) and 24 s (512 k-points) on 4 vCPUs (AMD EPYC).", "r²SCAN relaxation (11 atoms, 240 k-points, 2 steps): 23 s on 16 vCPUs (Intel Xeon).", "r²SCAN DFPT electron–phonon coupling with its ground state, Boltzmann resistivity and Eliashberg equations (11 atoms, 243 k-points, 9-point q-mesh, 4,608-point fine k- and q-mesh): 69 min on 60 vCPUs (AMD EPYC).", "Together these used 69 vCPU-hours."]}}